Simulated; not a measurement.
{"material": "amorphous Zr₁O₁.₄₅N₀.₃₆ on 4H-SiC", "family": "amorphous insulators on GaN and silicon carbide", "design": {"channel": "4H-SiC", "host": "Zr", "guest": null, "share": 0.5, "nitrogen": 0.2}, "what": "one periodic stack of amorphous Zr₁O₁.₄₅N₀.₃₆ and 4H-SiC(0001), with two interfaces", "formula": "Zr34C120H24N14O59Si120", "method": "Quenched from the melt with the learned potential PET-MAD, and partly relaxed in r²SCAN with the channel's inner planes held. The barriers use this stack's line-up, HSE06 edges for the channel, and dielectric-dependent PBE0 edges for the vibrating glass. The channel is two mirrored halves, whose backs are capped with hydrogen and face each other across a gap.", "check_against_measurements": {"summary": "Barriers for holes were compared with 18 photoemission values from three groups, mostly of simple oxides on GaN. A change of insulator within one group's values was 0.63 eV off, against 1.03 eV for predicting no change, but among the metal oxides alone it was hardly better than predicting no change. Barriers for electrons failed the same check (1.6 eV off, no better than no change), and oxynitrides, the interface's own dipole and the other properties are unchecked.", "properties": {"barrier for holes": {"bar": "missed, with an error in a change of 0.63 eV, where 0.5 was allowed and predicting no change gives 1.03", "least_change_taken_as_resolved": "0.65 eV"}}, "failed": {"barrier for electrons": "an error in a change of 1.63 eV, against a bar of 0.50 and 1.60 for predicting no change"}}, "known_limit": "Against 12 measured cases on GaN and SiC, ten of this method's conduction edges were within about 0.8 eV, as often high as low. MgO's was about 3 eV too low, and that of an oxide of Al and Ti 1.5 eV too high. So a change in the barrier for electrons between insulators was no better than predicting none.", "caveats": ["By our own rule, a cell is partly crystallised if its cations' strongest Bragg peak is over half a perfect crystal's. Glassy ones have 0.15 to 0.4 of it, and some lie between.", "The hybrid's gaps of these glasses can miss those of real films by about 2 eV either way. Silica's is 9.9 eV against a measured 8.9 (Afanas'ev and Stesmans, 2000), and MgO's barriers on GaN are 2.3 eV for holes and 0.1 for electrons, against a measured 1.2 and 2.8 (Supardan and colleagues, 2019)."], "quench_ps": 13.8, "partly_crystallised": false, "strongest_bragg_peak_of_the_cations": 0.302, "barriers_ev": {"electrons": -0.112, "holes": 1.113}, "r2scan_gap_at_one_k_point_ev": 2.536, "largest_force_left_ev_angstrom": 0.042, "structure_from_learned_potential": {"lattice_angstrom": [[9.228, 5.328, 0.0], [-9.228, 5.328, 0.0], [0.0, 0.0, 43.792]], "sites_fractional": [["Si", 0.9989, 0.499, 0.625], ["Si", 0.1641, 0.8332, 0.6254], ["Si", 0.0008, 0.0051, 0.6271], ["Si", 0.1659, 0.3362, 0.6275], ["Si", 0.3317, 0.6697, 0.6245], ["Si", 0.3299, 0.1684, 0.6272], ["Si", 0.4994, 0.5044, 0.625], ["Si", 0.6655, 0.8343, 0.6258], ["Si", 0.4963, 0.0018, 0.6256], ["Si", 0.6631, 0.336, 0.6242], ["Si", 0.8316, 0.6692, 0.6282], ["Si", 0.8243, 0.1645, 0.6248], ["C", 0.164, 0.6665, 0.6109], ["C", 0.3303, 0.0017, 0.6118], ["C", 0.166, 0.1705, 0.6121], ["C", 0.3308, 0.5019, 0.6115], ["C", 0.4993, 0.8361, 0.6116], ["C", 0.496, 0.3349, 0.6117], ["C", 0.6673, 0.6688, 0.6115], ["C", 0.832, 0.0015, 0.6121], ["C", 0.6617, 0.1675, 0.6108], ["C", 0.833, 0.5029, 0.6121], ["C", 0.9978, 0.8356, 0.6127], ["C", 0.9966, 0.3312, 0.6121], ["Si", 0.166, 0.6665, 0.568], ["Si", 0.3326, 0.0005, 0.5685], ["Si", 0.1667, 0.1674, 0.5688], ["Si", 0.3326, 0.4999, 0.5683], ["Si", 0.5, 0.8337, 0.5683], ["Si", 0.4988, 0.3333, 0.5684], ["Si", 0.6673, 0.6671, 0.5684], ["Si", 0.8334, 0.0002, 0.5685], ["Si", 0.6657, 0.1665, 0.5679], ["Si", 0.8335, 0.501, 0.5685], ["Si", 0.9993, 0.8338, 0.569], ["Si", 0.9997, 0.3327, 0.5685], ["C", 0.1667, 0.5, 0.554], ["C", 0.3333, 0.8333, 0.554], ["C", 0.1667, 1.0, 0.554], ["C", 0.3333, 0.3333, 0.554], ["C", 0.5, 0.6667, 0.554], ["C", 0.5, 0.1667, 0.554], ["C", 0.6667, 0.5, 0.554], ["C", 0.8333, 0.8333, 0.554], ["C", 0.6667, 1.0, 0.554], ["C", 0.8333, 0.3333, 0.554], ["C", 0.0, 0.6667, 0.554], ["C", 0.0, 0.1667, 0.554], ["Si", 0.1667, 0.5, 0.5108], ["Si", 0.3333, 0.8333, 0.5108], ["Si", 0.1667, 1.0, 0.5108], ["Si", 0.3333, 0.3333, 0.5108], ["Si", 0.5, 0.6667, 0.5108], ["Si", 0.5, 0.1667, 0.5108], ["Si", 0.6667, 0.5, 0.5108], ["Si", 0.8333, 0.8333, 0.5108], ["Si", 0.6667, 1.0, 0.5108], ["Si", 0.8333, 0.3333, 0.5108], ["Si", 0.0, 0.6667, 0.5108], ["Si", 0.0, 0.1667, 0.5108], ["C", 0.1667, 0.6667, 0.4964], ["C", 0.3333, 0.0, 0.4964], ["C", 0.1667, 0.1667, 0.4964], ["C", 0.3333, 0.5, 0.4964], ["C", 0.5, 0.8333, 0.4964], ["C", 0.5, 0.3333, 0.4964], ["C", 0.6667, 0.6667, 0.4964], ["C", 0.8333, 0.0, 0.4964], ["C", 0.6667, 0.1667, 0.4964], ["C", 0.8333, 0.5, 0.4964], ["C", 0.0, 0.8333, 0.4964], ["C", 0.0, 0.3333, 0.4964], ["Si", 0.1667, 0.6667, 0.4533], ["Si", 0.3333, 0.0, 0.4533], ["Si", 0.1667, 0.1667, 0.4533], ["Si", 0.3333, 0.5, 0.4533], ["Si", 0.5, 0.8333, 0.4533], ["Si", 0.5, 0.3333, 0.4533], ["Si", 0.6667, 0.6667, 0.4533], ["Si", 0.8333, 0.0, 0.4533], ["Si", 0.6667, 0.1667, 0.4533], ["Si", 0.8333, 0.5, 0.4533], ["Si", 0.0, 0.8333, 0.4533], ["Si", 0.0, 0.3333, 0.4533], ["C", 1.0, 0.5, 0.439], ["C", 0.1667, 0.8333, 0.439], ["C", 0.0, 0.0, 0.439], ["C", 0.1667, 0.3333, 0.439], ["C", 0.3333, 0.6667, 0.439], ["C", 0.3333, 0.1667, 0.439], ["C", 0.5, 0.5, 0.439], ["C", 0.6667, 0.8333, 0.439], ["C", 0.5, 1.0, 0.439], ["C", 0.6667, 0.3333, 0.439], ["C", 0.8333, 0.6667, 0.439], ["C", 0.8333, 0.1667, 0.439], ["Si", 1.0, 0.5, 0.3958], ["Si", 0.1667, 0.8333, 0.3958], ["Si", 0.0, 0.0, 0.3958], ["Si", 0.1667, 0.3333, 0.3958], ["Si", 0.3333, 0.6667, 0.3958], ["Si", 0.3333, 0.1667, 0.3958], ["Si", 0.5, 0.5, 0.3958], ["Si", 0.6667, 0.8333, 0.3958], ["Si", 0.5, 1.0, 0.3958], ["Si", 0.6667, 0.3333, 0.3958], ["Si", 0.8333, 0.6667, 0.3958], ["Si", 0.8333, 0.1667, 0.3958], ["C", 0.1667, 0.6667, 0.3814], ["C", 0.3333, 0.0, 0.3814], ["C", 0.1667, 0.1667, 0.3814], ["C", 0.3333, 0.5, 0.3814], ["C", 0.5, 0.8333, 0.3814], ["C", 0.5, 0.3333, 0.3814], ["C", 0.6667, 0.6667, 0.3814], ["C", 0.8333, 0.0, 0.3814], ["C", 0.6667, 0.1667, 0.3814], ["C", 0.8333, 0.5, 0.3814], ["C", 0.0, 0.8333, 0.3814], ["C", 0.0, 0.3333, 0.3814], ["H", 0.1667, 0.6667, 0.357], ["H", 0.3333, 0.0, 0.357], ["H", 0.1667, 0.1667, 0.357], ["H", 0.3333, 0.5, 0.357], ["H", 0.5, 0.8333, 0.357], ["H", 0.5, 0.3333, 0.357], ["H", 0.6667, 0.6667, 0.357], ["H", 0.8333, 0.0, 0.357], ["H", 0.6667, 0.1667, 0.357], ["H", 0.8333, 0.5, 0.357], ["H", 0.0, 0.8333, 0.357], ["H", 0.0, 0.3333, 0.357], ["Si", 0.9999, 0.5026, 0.9998], ["Si", 0.1674, 0.8338, 0.0002], ["Si", 0.0054, 0.0042, 0.9984], ["Si", 0.1698, 0.3365, 0.9988], ["Si", 0.3343, 0.6686, 0.0015], ["Si", 0.3362, 0.1702, 0.9976], ["Si", 0.5057, 0.5087, 0.9991], ["Si", 0.672, 0.8388, 0.0012], ["Si", 0.5069, 0.005, 0.9992], ["Si", 0.6714, 0.3383, 0.0004], ["Si", 0.836, 0.6693, 0.0002], ["Si", 0.8384, 0.1703, 0.0011], ["C", 0.1668, 0.6675, 0.0147], ["C", 0.3366, 0.0026, 0.013], ["C", 0.1703, 0.1706, 0.0133], ["C", 0.3356, 0.5017, 0.0139], ["C", 0.5029, 0.8364, 0.0143], ["C", 0.5022, 0.338, 0.0132], ["C", 0.67, 0.6712, 0.0147], ["C", 0.8387, 0.0039, 0.0145], ["C", 0.6708, 0.17, 0.0146], ["C", 0.8362, 0.5032, 0.0149], ["C", 0.0031, 0.8373, 0.014], ["C", 0.0042, 0.3376, 0.0138], ["Si", 0.1662, 0.6666, 0.0577], ["Si", 0.3339, 0.0008, 0.0568], ["Si", 0.1675, 0.1674, 0.0568], ["Si", 0.3336, 0.4996, 0.0573], ["Si", 0.5005, 0.8341, 0.0576], ["Si", 0.4999, 0.3341, 0.0568], ["Si", 0.667, 0.6671, 0.0576], ["Si", 0.8347, 0.0006, 0.0575], ["Si", 0.6671, 0.167, 0.0576], ["Si", 0.8338, 0.5005, 0.0576], ["Si", 0.0007, 0.8345, 0.0572], ["Si", 0.0009, 0.3342, 0.0574], ["C", 0.1667, 0.5, 0.0717], ["C", 0.3333, 0.8333, 0.0717], ["C", 0.1667, 1.0, 0.0717], ["C", 0.3333, 0.3333, 0.0717], ["C", 0.5, 0.6667, 0.0717], ["C", 0.5, 0.1667, 0.0717], ["C", 0.6667, 0.5, 0.0717], ["C", 0.8333, 0.8333, 0.0717], ["C", 0.6667, 1.0, 0.0717], ["C", 0.8333, 0.3333, 0.0717], ["C", 0.0, 0.6667, 0.0717], ["C", 0.0, 0.1667, 0.0717], ["Si", 0.1667, 0.5, 0.115], ["Si", 0.3333, 0.8333, 0.115], ["Si", 0.1667, 1.0, 0.115], ["Si", 0.3333, 0.3333, 0.115], ["Si", 0.5, 0.6667, 0.115], ["Si", 0.5, 0.1667, 0.115], ["Si", 0.6667, 0.5, 0.115], ["Si", 0.8333, 0.8333, 0.115], ["Si", 0.6667, 1.0, 0.115], ["Si", 0.8333, 0.3333, 0.115], ["Si", 0.0, 0.6667, 0.115], ["Si", 0.0, 0.1667, 0.115], ["C", 0.1667, 0.6667, 0.1294], ["C", 0.3333, 0.0, 0.1294], ["C", 0.1667, 0.1667, 0.1294], ["C", 0.3333, 0.5, 0.1294], ["C", 0.5, 0.8333, 0.1294], ["C", 0.5, 0.3333, 0.1294], ["C", 0.6667, 0.6667, 0.1294], ["C", 0.8333, 0.0, 0.1294], ["C", 0.6667, 0.1667, 0.1294], ["C", 0.8333, 0.5, 0.1294], ["C", 0.0, 0.8333, 0.1294], ["C", 0.0, 0.3333, 0.1294], ["Si", 0.1667, 0.6667, 0.1725], ["Si", 0.3333, 0.0, 0.1725], ["Si", 0.1667, 0.1667, 0.1725], ["Si", 0.3333, 0.5, 0.1725], ["Si", 0.5, 0.8333, 0.1725], ["Si", 0.5, 0.3333, 0.1725], ["Si", 0.6667, 0.6667, 0.1725], ["Si", 0.8333, 0.0, 0.1725], ["Si", 0.6667, 0.1667, 0.1725], ["Si", 0.8333, 0.5, 0.1725], ["Si", 0.0, 0.8333, 0.1725], ["Si", 0.0, 0.3333, 0.1725], ["C", 1.0, 0.5, 0.1867], ["C", 0.1667, 0.8333, 0.1867], ["C", 0.0, 0.0, 0.1867], ["C", 0.1667, 0.3333, 0.1867], ["C", 0.3333, 0.6667, 0.1867], ["C", 0.3333, 0.1667, 0.1867], ["C", 0.5, 0.5, 0.1867], ["C", 0.6667, 0.8333, 0.1867], ["C", 0.5, 1.0, 0.1867], ["C", 0.6667, 0.3333, 0.1867], ["C", 0.8333, 0.6667, 0.1867], ["C", 0.8333, 0.1667, 0.1867], ["Si", 1.0, 0.5, 0.23], ["Si", 0.1667, 0.8333, 0.23], ["Si", 0.0, 0.0, 0.23], ["Si", 0.1667, 0.3333, 0.23], ["Si", 0.3333, 0.6667, 0.23], ["Si", 0.3333, 0.1667, 0.23], ["Si", 0.5, 0.5, 0.23], ["Si", 0.6667, 0.8333, 0.23], ["Si", 0.5, 1.0, 0.23], ["Si", 0.6667, 0.3333, 0.23], ["Si", 0.8333, 0.6667, 0.23], ["Si", 0.8333, 0.1667, 0.23], ["C", 0.1667, 0.6667, 0.2444], ["C", 0.3333, 0.0, 0.2444], ["C", 0.1667, 0.1667, 0.2444], ["C", 0.3333, 0.5, 0.2444], ["C", 0.5, 0.8333, 0.2444], ["C", 0.5, 0.3333, 0.2444], ["C", 0.6667, 0.6667, 0.2444], ["C", 0.8333, 0.0, 0.2444], ["C", 0.6667, 0.1667, 0.2444], ["C", 0.8333, 0.5, 0.2444], ["C", 0.0, 0.8333, 0.2444], ["C", 0.0, 0.3333, 0.2444], ["H", 0.1667, 0.6667, 0.2688], ["H", 0.3333, 0.0, 0.2688], ["H", 0.1667, 0.1667, 0.2688], ["H", 0.3333, 0.5, 0.2688], ["H", 0.5, 0.8333, 0.2688], ["H", 0.5, 0.3333, 0.2688], ["H", 0.6667, 0.6667, 0.2688], ["H", 0.8333, 0.0, 0.2688], ["H", 0.6667, 0.1667, 0.2688], ["H", 0.8333, 0.5, 0.2688], ["H", 0.0, 0.8333, 0.2688], ["H", 0.0, 0.3333, 0.2688], ["O", 0.4942, 0.931, 0.775], ["O", 0.1634, 0.8144, 0.9624], ["O", 0.6751, 0.3361, 0.9634], ["O", 0.6674, 0.4516, 0.8441], ["Zr", 0.1662, 0.138, 0.6961], ["Zr", 0.6173, 0.0578, 0.8101], ["N", 0.8389, 0.6701, 0.9617], ["Zr", 0.388, 0.0557, 0.7583], ["Zr", 0.4755, 0.4199, 0.8743], ["O", 0.9412, 0.7174, 0.7931], ["O", 0.5821, 0.9244, 0.8438], ["Zr", 0.3173, 0.83, 0.6929], ["O", 0.5613, 0.6023, 0.901], ["O", 0.991, 0.1657, 0.7201], ["O", 0.1531, 0.344, 0.7934], ["O", 0.8019, 0.163, 0.6631], ["O", 0.2146, 0.8748, 0.7763], ["O", 0.8872, 0.7484, 0.9046], ["O", 0.3544, 0.6867, 0.7198], ["O", 0.6545, 0.3316, 0.6615], ["Zr", 0.4964, 0.7538, 0.7565], ["N", 0.3374, 0.17, 0.9581], ["O", 0.319, 0.3524, 0.9075], ["Zr", 0.5837, 0.7756, 0.8689], ["O", 0.8076, 0.8304, 0.8456], ["O", 0.7554, 0.2149, 0.9102], ["O", 0.3323, 0.6772, 0.6626], ["N", 0.7498, 0.9083, 0.9012], ["O", 0.5484, 0.6137, 0.8351], ["Zr", 0.343, 0.8392, 0.9346], ["O", 0.6016, 0.2133, 0.7806], ["Zr", 0.1688, 0.1568, 0.9297], ["O", 0.001, 0.4899, 0.6633], ["O", 0.4646, 0.7685, 0.9129], ["Zr", 0.7274, 0.7276, 0.932], ["N", 0.8301, 0.6683, 0.668], ["O", 0.9454, 0.4615, 0.7844], ["O", 0.5513, 0.6016, 0.7206], ["N", 0.1821, 0.7824, 0.9018], ["N", 0.8318, 0.3502, 0.7143], ["Zr", 0.7301, 0.7567, 0.6972], ["Zr", 0.3574, 0.5231, 0.6906], ["Zr", 0.9499, 0.2949, 0.8125], ["O", 0.2111, 0.0259, 0.7278], ["N", 0.17, 0.4979, 0.9113], ["Zr", 0.9361, 0.5942, 0.6943], ["O", 0.4408, 0.5531, 0.7767], ["O", 0.2999, 0.3444, 0.7186], ["O", 0.0917, 0.5017, 0.8342], ["O", 0.5588, 0.2993, 0.7273], ["O", 0.1672, 0.8186, 0.6626], ["O", 0.7683, 0.2474, 0.8386], ["Zr", 0.5119, 0.2962, 0.8135], ["O", 0.9304, 0.4977, 0.8973], ["O", 0.668, 0.8932, 0.7277], ["Zr", 0.3287, 0.5267, 0.8177], ["O", 0.9097, 0.8813, 0.7224], ["O", 0.4917, 0.0038, 0.6634], ["Zr", 0.9885, 0.6747, 0.9309], ["N", 0.1483, 0.0391, 0.8878], ["Zr", 0.6182, 0.1991, 0.6948], ["Zr", 0.363, 0.5409, 0.93], ["O", 0.6692, 0.8338, 0.6631], ["Zr", 0.9455, 0.0054, 0.8745], ["Zr", 0.7438, 0.6898, 0.8101], ["Zr", 0.2806, 0.9658, 0.8721], ["Zr", 0.851, 0.0113, 0.754], ["O", 0.1813, 0.7887, 0.8418], ["O", 0.6446, 0.4776, 0.7819], ["Zr", 0.4648, 0.4093, 0.7491], ["O", 0.8486, 0.1714, 0.9632], ["N", 0.346, 0.3263, 0.8346], ["Zr", 0.1185, 0.6783, 0.8031], ["O", 0.5134, 0.5383, 0.9617], ["O", 0.4989, 0.5197, 0.6622], ["O", 0.9925, 0.4998, 0.9617], ["O", 0.455, 0.0107, 0.7183], ["O", 0.0169, 0.0148, 0.961], ["N", 0.5579, 0.31, 0.8952], ["O", 0.6857, 0.8546, 0.9633], ["Zr", 0.7747, 0.4065, 0.7568], ["O", 0.023, 0.0065, 0.7766], ["Zr", 0.9807, 0.3449, 0.9291], ["Zr", 0.9651, 0.2902, 0.6897], ["O", 0.1696, 0.3416, 0.9603], ["Zr", 0.7433, 0.3512, 0.8755], ["Zr", 0.0314, 0.8337, 0.7507], ["O", 0.3201, 0.1654, 0.6648], ["Zr", 0.5191, 0.1979, 0.9357], ["O", 0.0041, 0.1492, 0.838], ["O", 0.8467, 0.6061, 0.7352], ["O", 0.447, 0.0973, 0.8329], ["O", 0.2949, 0.6679, 0.7909], ["O", 0.9942, 0.1736, 0.909], ["O", 0.118, 0.7386, 0.7182], ["Zr", 0.1709, 0.1777, 0.8052], ["O", 0.0107, 0.0197, 0.6644], ["O", 0.4378, 0.0177, 0.9038], ["N", 0.8134, 0.1322, 0.7849], ["N", 0.3527, 0.2225, 0.7772], ["Zr", 0.7011, 0.0211, 0.9323], ["N", 0.5212, 0.0105, 0.9596], ["O", 0.7049, 0.8054, 0.7803], ["Zr", 0.1613, 0.6102, 0.8757], ["N", 0.1672, 0.3464, 0.6678], ["O", 0.3299, 0.669, 0.964], ["O", 0.3528, 0.6334, 0.8593]]}, "structure_after_r2scan": {"lattice_angstrom": [[9.228, 5.328, 0.0], [-9.228, 5.328, 0.0], [0.0, 0.0, 43.792]], "sites_fractional": [["Si", 0.9974, 0.4957, 0.6254], ["Si", 0.1644, 0.8324, 0.6251], ["Si", 0.9993, 0.0012, 0.6268], ["Si", 0.1637, 0.3322, 0.6277], ["Si", 0.3302, 0.6668, 0.6246], ["Si", 0.329, 0.1654, 0.627], ["Si", 0.4986, 0.5028, 0.6253], ["Si", 0.6643, 0.8321, 0.6256], ["Si", 0.4949, 0.9986, 0.6253], ["Si", 0.6627, 0.3335, 0.6251], ["Si", 0.8299, 0.6658, 0.6282], ["Si", 0.8234, 0.1614, 0.6246], ["C", 0.1627, 0.664, 0.6111], ["C", 0.3303, 0.0003, 0.6113], ["C", 0.1649, 0.1674, 0.612], ["C", 0.3296, 0.4992, 0.6117], ["C", 0.4979, 0.8332, 0.6115], ["C", 0.4961, 0.3334, 0.6122], ["C", 0.6659, 0.6667, 0.6114], ["C", 0.8311, 0.9989, 0.6118], ["C", 0.661, 0.1656, 0.6109], ["C", 0.832, 0.5, 0.6123], ["C", 0.9968, 0.8327, 0.6126], ["C", 0.9955, 0.3288, 0.612], ["Si", 0.1657, 0.6659, 0.5681], ["Si", 0.3327, 0.0004, 0.5684], ["Si", 0.1665, 0.167, 0.5688], ["Si", 0.3323, 0.4994, 0.5684], ["Si", 0.4997, 0.8332, 0.5683], ["Si", 0.4989, 0.3331, 0.5686], ["Si", 0.667, 0.6667, 0.5685], ["Si", 0.8333, 0.9997, 0.5685], ["Si", 0.6655, 0.1663, 0.568], ["Si", 0.8333, 0.5005, 0.5687], ["Si", 0.9991, 0.8331, 0.5689], ["Si", 0.9995, 0.3322, 0.5685], ["C", 0.1667, 0.5, 0.554], ["C", 0.3333, 0.8333, 0.554], ["C", 0.1667, 1.0, 0.554], ["C", 0.3333, 0.3333, 0.554], ["C", 0.5, 0.6667, 0.554], ["C", 0.5, 0.1667, 0.554], ["C", 0.6667, 0.5, 0.554], ["C", 0.8333, 0.8333, 0.554], ["C", 0.6667, 1.0, 0.554], ["C", 0.8333, 0.3333, 0.554], ["C", 0.0, 0.6667, 0.554], ["C", 0.0, 0.1667, 0.554], ["Si", 0.1667, 0.5, 0.5108], ["Si", 0.3333, 0.8333, 0.5108], ["Si", 0.1667, 1.0, 0.5108], ["Si", 0.3333, 0.3333, 0.5108], ["Si", 0.5, 0.6667, 0.5108], ["Si", 0.5, 0.1667, 0.5108], ["Si", 0.6667, 0.5, 0.5108], ["Si", 0.8333, 0.8333, 0.5108], ["Si", 0.6667, 1.0, 0.5108], ["Si", 0.8333, 0.3333, 0.5108], ["Si", 0.0, 0.6667, 0.5108], ["Si", 0.0, 0.1667, 0.5108], ["C", 0.1667, 0.6667, 0.4964], ["C", 0.3333, 0.0, 0.4964], ["C", 0.1667, 0.1667, 0.4964], ["C", 0.3333, 0.5, 0.4964], ["C", 0.5, 0.8333, 0.4964], ["C", 0.5, 0.3333, 0.4964], ["C", 0.6667, 0.6667, 0.4964], ["C", 0.8333, 0.0, 0.4964], ["C", 0.6667, 0.1667, 0.4964], ["C", 0.8333, 0.5, 0.4964], ["C", 0.0, 0.8333, 0.4964], ["C", 0.0, 0.3333, 0.4964], ["Si", 0.1667, 0.6667, 0.4533], ["Si", 0.3333, 0.0, 0.4533], ["Si", 0.1667, 0.1667, 0.4533], ["Si", 0.3333, 0.5, 0.4533], ["Si", 0.5, 0.8333, 0.4533], ["Si", 0.5, 0.3333, 0.4533], ["Si", 0.6667, 0.6667, 0.4533], ["Si", 0.8333, 0.0, 0.4533], ["Si", 0.6667, 0.1667, 0.4533], ["Si", 0.8333, 0.5, 0.4533], ["Si", 0.0, 0.8333, 0.4533], ["Si", 0.0, 0.3333, 0.4533], ["C", 1.0, 0.5, 0.439], ["C", 0.1667, 0.8333, 0.439], ["C", 0.0, 0.0, 0.439], ["C", 0.1667, 0.3333, 0.439], ["C", 0.3333, 0.6667, 0.439], ["C", 0.3333, 0.1667, 0.439], ["C", 0.5, 0.5, 0.439], ["C", 0.6667, 0.8333, 0.439], ["C", 0.5, 1.0, 0.439], ["C", 0.6667, 0.3333, 0.439], ["C", 0.8333, 0.6667, 0.439], ["C", 0.8333, 0.1667, 0.439], ["Si", 1.0, 0.5, 0.3958], ["Si", 0.1667, 0.8333, 0.3958], ["Si", 0.0, 0.0, 0.3958], ["Si", 0.1667, 0.3333, 0.3958], ["Si", 0.3333, 0.6667, 0.3958], ["Si", 0.3333, 0.1667, 0.3958], ["Si", 0.5, 0.5, 0.3958], ["Si", 0.6667, 0.8333, 0.3958], ["Si", 0.5, 1.0, 0.3958], ["Si", 0.6667, 0.3333, 0.3958], ["Si", 0.8333, 0.6667, 0.3958], ["Si", 0.8333, 0.1667, 0.3958], ["C", 0.1667, 0.6667, 0.3814], ["C", 0.3333, 0.0, 0.3814], ["C", 0.1667, 0.1667, 0.3814], ["C", 0.3333, 0.5, 0.3814], ["C", 0.5, 0.8333, 0.3814], ["C", 0.5, 0.3333, 0.3814], ["C", 0.6667, 0.6667, 0.3814], ["C", 0.8333, 0.0, 0.3814], ["C", 0.6667, 0.1667, 0.3814], ["C", 0.8333, 0.5, 0.3814], ["C", 0.0, 0.8333, 0.3814], ["C", 0.0, 0.3333, 0.3814], ["H", 0.1667, 0.6667, 0.357], ["H", 0.3333, 0.0, 0.357], ["H", 0.1667, 0.1667, 0.357], ["H", 0.3333, 0.5, 0.357], ["H", 0.5, 0.8333, 0.357], ["H", 0.5, 0.3333, 0.357], ["H", 0.6667, 0.6667, 0.357], ["H", 0.8333, 0.0, 0.357], ["H", 0.6667, 0.1667, 0.357], ["H", 0.8333, 0.5, 0.357], ["H", 0.0, 0.8333, 0.357], ["H", 0.0, 0.3333, 0.357], ["Si", 0.9995, 0.4996, 0.9997], ["Si", 0.1673, 0.831, 0.0], ["Si", 0.0049, 0.0012, 0.9988], ["Si", 0.1693, 0.3334, 0.9989], ["Si", 0.3337, 0.6653, 0.0014], ["Si", 0.3356, 0.167, 0.9977], ["Si", 0.5054, 0.5059, 0.9992], ["Si", 0.6718, 0.8358, 0.0014], ["Si", 0.5067, 0.0017, 0.999], ["Si", 0.6703, 0.3352, 0.0004], ["Si", 0.8358, 0.6662, 0.0001], ["Si", 0.8377, 0.1675, 0.0014], ["C", 0.1667, 0.6652, 0.0145], ["C", 0.3364, 0.9998, 0.0129], ["C", 0.1699, 0.1681, 0.0135], ["C", 0.3353, 0.4993, 0.0139], ["C", 0.5026, 0.8335, 0.0142], ["C", 0.502, 0.3357, 0.0132], ["C", 0.6702, 0.6689, 0.0146], ["C", 0.8381, 0.0013, 0.0146], ["C", 0.6704, 0.1677, 0.0145], ["C", 0.8355, 0.5003, 0.0147], ["C", 0.0031, 0.8345, 0.014], ["C", 0.0039, 0.3352, 0.0138], ["Si", 0.1661, 0.6661, 0.0576], ["Si", 0.3338, 0.0001, 0.0567], ["Si", 0.1674, 0.1669, 0.0569], ["Si", 0.3335, 0.4992, 0.0573], ["Si", 0.5004, 0.8336, 0.0575], ["Si", 0.4998, 0.3338, 0.0568], ["Si", 0.6671, 0.6668, 0.0576], ["Si", 0.8345, 0.0001, 0.0576], ["Si", 0.6669, 0.1666, 0.0575], ["Si", 0.8337, 0.5, 0.0575], ["Si", 0.0006, 0.8338, 0.0572], ["Si", 0.0008, 0.3339, 0.0573], ["C", 0.1667, 0.5, 0.0717], ["C", 0.3333, 0.8333, 0.0717], ["C", 0.1667, 1.0, 0.0717], ["C", 0.3333, 0.3333, 0.0717], ["C", 0.5, 0.6667, 0.0717], ["C", 0.5, 0.1667, 0.0717], ["C", 0.6667, 0.5, 0.0717], ["C", 0.8333, 0.8333, 0.0717], ["C", 0.6667, 1.0, 0.0717], ["C", 0.8333, 0.3333, 0.0717], ["C", 0.0, 0.6667, 0.0717], ["C", 0.0, 0.1667, 0.0717], ["Si", 0.1667, 0.5, 0.115], ["Si", 0.3333, 0.8333, 0.115], ["Si", 0.1667, 1.0, 0.115], ["Si", 0.3333, 0.3333, 0.115], ["Si", 0.5, 0.6667, 0.115], ["Si", 0.5, 0.1667, 0.115], ["Si", 0.6667, 0.5, 0.115], ["Si", 0.8333, 0.8333, 0.115], ["Si", 0.6667, 1.0, 0.115], ["Si", 0.8333, 0.3333, 0.115], ["Si", 0.0, 0.6667, 0.115], ["Si", 0.0, 0.1667, 0.115], ["C", 0.1667, 0.6667, 0.1294], ["C", 0.3333, 0.0, 0.1294], ["C", 0.1667, 0.1667, 0.1294], ["C", 0.3333, 0.5, 0.1294], ["C", 0.5, 0.8333, 0.1294], ["C", 0.5, 0.3333, 0.1294], ["C", 0.6667, 0.6667, 0.1294], ["C", 0.8333, 0.0, 0.1294], ["C", 0.6667, 0.1667, 0.1294], ["C", 0.8333, 0.5, 0.1294], ["C", 0.0, 0.8333, 0.1294], ["C", 0.0, 0.3333, 0.1294], ["Si", 0.1667, 0.6667, 0.1725], ["Si", 0.3333, 0.0, 0.1725], ["Si", 0.1667, 0.1667, 0.1725], ["Si", 0.3333, 0.5, 0.1725], ["Si", 0.5, 0.8333, 0.1725], ["Si", 0.5, 0.3333, 0.1725], ["Si", 0.6667, 0.6667, 0.1725], ["Si", 0.8333, 0.0, 0.1725], ["Si", 0.6667, 0.1667, 0.1725], ["Si", 0.8333, 0.5, 0.1725], ["Si", 0.0, 0.8333, 0.1725], ["Si", 0.0, 0.3333, 0.1725], ["C", 1.0, 0.5, 0.1867], ["C", 0.1667, 0.8333, 0.1867], ["C", 0.0, 0.0, 0.1867], ["C", 0.1667, 0.3333, 0.1867], ["C", 0.3333, 0.6667, 0.1867], ["C", 0.3333, 0.1667, 0.1867], ["C", 0.5, 0.5, 0.1867], ["C", 0.6667, 0.8333, 0.1867], ["C", 0.5, 1.0, 0.1867], ["C", 0.6667, 0.3333, 0.1867], ["C", 0.8333, 0.6667, 0.1867], ["C", 0.8333, 0.1667, 0.1867], ["Si", 1.0, 0.5, 0.23], ["Si", 0.1667, 0.8333, 0.23], ["Si", 0.0, 0.0, 0.23], ["Si", 0.1667, 0.3333, 0.23], ["Si", 0.3333, 0.6667, 0.23], ["Si", 0.3333, 0.1667, 0.23], ["Si", 0.5, 0.5, 0.23], ["Si", 0.6667, 0.8333, 0.23], ["Si", 0.5, 1.0, 0.23], ["Si", 0.6667, 0.3333, 0.23], ["Si", 0.8333, 0.6667, 0.23], ["Si", 0.8333, 0.1667, 0.23], ["C", 0.1667, 0.6667, 0.2444], ["C", 0.3333, 0.0, 0.2444], ["C", 0.1667, 0.1667, 0.2444], ["C", 0.3333, 0.5, 0.2444], ["C", 0.5, 0.8333, 0.2444], ["C", 0.5, 0.3333, 0.2444], ["C", 0.6667, 0.6667, 0.2444], ["C", 0.8333, 0.0, 0.2444], ["C", 0.6667, 0.1667, 0.2444], ["C", 0.8333, 0.5, 0.2444], ["C", 0.0, 0.8333, 0.2444], ["C", 0.0, 0.3333, 0.2444], ["H", 0.1667, 0.6667, 0.2688], ["H", 0.3333, 0.0, 0.2688], ["H", 0.1667, 0.1667, 0.2688], ["H", 0.3333, 0.5, 0.2688], ["H", 0.5, 0.8333, 0.2688], ["H", 0.5, 0.3333, 0.2688], ["H", 0.6667, 0.6667, 0.2688], ["H", 0.8333, 0.0, 0.2688], ["H", 0.6667, 0.1667, 0.2688], ["H", 0.8333, 0.5, 0.2688], ["H", 0.0, 0.8333, 0.2688], ["H", 0.0, 0.3333, 0.2688], ["O", 0.4848, 0.9098, 0.775], ["O", 0.1634, 0.8113, 0.962], ["O", 0.6699, 0.3296, 0.9632], ["O", 0.6647, 0.4363, 0.8432], ["Zr", 0.163, 0.124, 0.6958], ["Zr", 0.6076, 0.0361, 0.8101], ["N", 0.8379, 0.6644, 0.9614], ["Zr", 0.3786, 0.0335, 0.7582], ["Zr", 0.469, 0.4045, 0.8741], ["O", 0.9328, 0.6971, 0.793], ["O", 0.562, 0.8986, 0.8437], ["Zr", 0.3045, 0.814, 0.693], ["O", 0.5584, 0.5881, 0.901], ["O", 0.9838, 0.1455, 0.7199], ["O", 0.1434, 0.3213, 0.794], ["O", 0.8012, 0.155, 0.6627], ["O", 0.2048, 0.8488, 0.7747], ["O", 0.8879, 0.7507, 0.9049], ["O", 0.3412, 0.6671, 0.7203], ["O", 0.6594, 0.3296, 0.6626], ["Zr", 0.4861, 0.7305, 0.7569], ["N", 0.3365, 0.1648, 0.9582], ["O", 0.3167, 0.3404, 0.9077], ["Zr", 0.5763, 0.7568, 0.8684], ["O", 0.7973, 0.8093, 0.846], ["O", 0.7549, 0.2078, 0.9101], ["O", 0.328, 0.6689, 0.6627], ["N", 0.7398, 0.8945, 0.9012], ["O", 0.5401, 0.5924, 0.8351], ["Zr", 0.3414, 0.8298, 0.9344], ["O", 0.5923, 0.1911, 0.781], ["Zr", 0.1647, 0.1458, 0.9297], ["O", 0.9959, 0.4805, 0.6637], ["O", 0.4541, 0.7506, 0.912], ["Zr", 0.7206, 0.717, 0.9326], ["N", 0.8235, 0.6599, 0.6679], ["O", 0.937, 0.439, 0.7851], ["O", 0.5408, 0.586, 0.7212], ["N", 0.1798, 0.7696, 0.9017], ["N", 0.822, 0.3266, 0.715], ["Zr", 0.7165, 0.7423, 0.6963], ["Zr", 0.349, 0.5098, 0.6909], ["Zr", 0.9413, 0.2714, 0.8136], ["O", 0.2018, 0.0038, 0.7269], ["N", 0.1645, 0.4827, 0.9111], ["Zr", 0.9097, 0.5646, 0.6943], ["O", 0.431, 0.5299, 0.7768], ["O", 0.2933, 0.3283, 0.7184], ["O", 0.0836, 0.4818, 0.8346], ["O", 0.5503, 0.2781, 0.7274], ["O", 0.1741, 0.8262, 0.662], ["O", 0.7602, 0.2244, 0.8392], ["Zr", 0.5039, 0.2772, 0.8135], ["O", 0.9273, 0.4906, 0.8972], ["O", 0.6589, 0.8751, 0.728], ["Zr", 0.3194, 0.5036, 0.8178], ["O", 0.8946, 0.8557, 0.7229], ["O", 0.4896, 0.998, 0.663], ["Zr", 0.9877, 0.6707, 0.9307], ["N", 0.1472, 0.0274, 0.8883], ["Zr", 0.6096, 0.1809, 0.6941], ["Zr", 0.3574, 0.5292, 0.9301], ["O", 0.6661, 0.8309, 0.6629], ["Zr", 0.9364, 0.9802, 0.8758], ["Zr", 0.7356, 0.6681, 0.8103], ["Zr", 0.2769, 0.9519, 0.8717], ["Zr", 0.8431, 0.9903, 0.7538], ["O", 0.1747, 0.7704, 0.8414], ["O", 0.6354, 0.4556, 0.7818], ["Zr", 0.4582, 0.3895, 0.7488], ["O", 0.8474, 0.1668, 0.9636], ["N", 0.3377, 0.3043, 0.8345], ["Zr", 0.11, 0.6565, 0.803], ["O", 0.5134, 0.5347, 0.9617], ["O", 0.4985, 0.5195, 0.6628], ["O", 0.9915, 0.495, 0.9615], ["O", 0.4477, 0.9914, 0.7182], ["O", 0.0157, 0.0082, 0.9615], ["N", 0.5569, 0.2993, 0.8946], ["O", 0.6851, 0.8491, 0.9632], ["Zr", 0.7659, 0.3808, 0.7577], ["O", 0.0147, 0.9837, 0.7763], ["Zr", 0.9767, 0.3362, 0.9295], ["Zr", 0.9608, 0.2752, 0.6904], ["O", 0.1693, 0.3365, 0.9604], ["Zr", 0.742, 0.3395, 0.875], ["Zr", 0.0204, 0.8098, 0.7499], ["O", 0.3199, 0.1608, 0.6647], ["Zr", 0.5157, 0.1902, 0.9358], ["O", 0.9961, 0.1242, 0.8385], ["O", 0.8353, 0.5797, 0.7361], ["O", 0.4383, 0.0776, 0.8327], ["O", 0.2879, 0.6463, 0.7913], ["O", 0.9857, 0.1568, 0.9102], ["O", 0.0994, 0.7125, 0.7158], ["Zr", 0.1615, 0.1549, 0.8054], ["O", 0.0073, 0.012, 0.6641], ["O", 0.4328, 0.0079, 0.9037], ["N", 0.8054, 0.1114, 0.7853], ["N", 0.3446, 0.2014, 0.7771], ["Zr", 0.7031, 0.0156, 0.9325], ["N", 0.521, 0.0047, 0.9591], ["O", 0.6946, 0.7844, 0.7807], ["Zr", 0.1564, 0.5953, 0.8755], ["N", 0.1623, 0.3356, 0.6679], ["O", 0.3287, 0.6629, 0.9638], ["O", 0.3441, 0.605, 0.8599]]}, "definitions": "The barrier for holes is the channel's valence edge less the insulator's, and that for electrons is the insulator's conduction edge less the channel's. By our own rule, the glass's valence edge passes over one filled level for every 20 anions, which in oxides usually puts it 0.2 to 0.7 eV under the highest, and with nitrogen can put it further. Its conduction edge passes over up to as many empty levels that are spread over fewer than ten atoms.", "run_times": ["r²SCAN and HSE06 on the channel's crystal (8 atoms): 8 s on 16 vCPUs (Intel Xeon).", "melt, quench and vibrations of the glass with PET-MAD, 6 runs (101 atoms): 2,112 to 2,162 s each on 4 vCPUs (AMD EPYC).", "r²SCAN relaxation of the glass in the DFT code, 6 runs (101 atoms): 88 to 740 s each on 16 vCPUs (AMD EPYC).", "levels of the glass in the DFT code, once with HSE06 and twice with dielectric-dependent PBE0, 6 runs (101 atoms): 194 to 850 s each on 16 vCPUs (AMD EPYC, Intel Xeon).", "melt and quench of the insulator on the channel with PET-MAD, 10 runs (275 atoms): 688 to 2,676 s each on 16 vCPUs (AMD EPYC, Intel Xeon).", "r²SCAN relaxation of the stack in the DFT code, 10 runs (371 atoms): 179 to 554 s each on 16 vCPUs (AMD EPYC, Intel Xeon)."]}